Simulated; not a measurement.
{"formula": "CdMnTeO6", "space_group": "P-31c", "property": "orbital make-up of the electronic states", "method": {"name": "r²SCAN+U (U = 1.7 eV on Mn), with Löwdin's projections of the states", "program": "our DFT code", "known_error": "In our tests on eleven compounds of Cr to Ni, VASP's U, which acts on other orbitals than our DFT code's, gave the d states 1 to 9 points more of the valence edge, in one made the lowest empty state another band's, and moved the d states' centre up by up to 0.4 eV and the anion's p down by up to 0.6 in the five where those were compared, while another choice of orbitals often changes a share by 10 to 60% of itself."}, "notes": ["Our DFT code projects the states on free atoms' orbitals, made orthogonal by Löwdin's method, and our own script averages over energy, so counts and shares are approximate.", "A shell's centre is the mean energy of the middle 80% of its filled states, over all its element's atoms, and its marks are the means around their 10% and 90% points. Its count includes its share of the bonds, so a formally empty shell has one too.", "What a shell has below the lowest energy that is counted, as in the 2s bands of N, O and F, is left out, so its count can be short.", "In our tests against measurement (in arXiv:1505.05245 and arXiv:2007.11150), r²SCAN put the d states of Zn and Cd 1.6 to 3.2 eV too high.", "Energies are from the valence-band top, and states are counted down to −12 eV, or −17 for Cd 4d and Te 5s. A shell may have gaps between its marks, so its centre is a mean and needn't be a level. Weight in a distant band can pull a mark far out, and the centre too.", "The U lowers the filled states of the shell that it acts on and raises the empty ones, so these figures depend on its size.", "The shares of the highest filled and the lowest empty state are means over any states that are degenerate with them. Those within 0.3 eV can differ, since a flatter band nearby can outweigh that state.", "The rest of the states lies in shells that aren't named, such as most elements' outer s, or in no orbital, as between the atoms. Most metals' empty p shells aren't projected on, so their neighbours' counts and shares take in part of that weight.", "These states are calculated without spin–orbit coupling, which would split Te 5p.", "The remaining notes are on the crystal's structure and ground state.", "In our tests on oxides, the gap in r²SCAN with a U missed measured ones by 0.5 eV on average, and was about as often too wide as too narrow.", "r²SCAN+U can choose the wrong magnetic order, or give one to a crystal that really has none."], "caution": "The crystal's structure or ground state is in some doubt; see the notes after the results.", "values": {"filled_shells": {"Cd 4d": {"electrons_per_atom": 9.9, "centre_eV": -5.88, "lower_mark_eV": -6.6, "upper_mark_eV": -4.0}, "Mn 3d": {"electrons_per_atom": 4.8, "centre_eV": -3.63, "lower_mark_eV": -5.8, "upper_mark_eV": -1.1}, "Te 5s": {"electrons_per_atom": 0.7, "centre_eV": -9.35, "lower_mark_eV": -9.6, "upper_mark_eV": -7.0}, "Te 5p": {"electrons_per_atom": 1.2, "centre_eV": -5.25, "lower_mark_eV": -6.6, "upper_mark_eV": -2.8}, "O 2p": {"electrons_per_atom": 5.0, "centre_eV": -2.54, "lower_mark_eV": -5.9, "upper_mark_eV": -0.6}}, "shares_within_0.3_eV_of_the_valence_band_top_percent": {"O 2p": 84, "Mn 3d": 12, "Cd 4d": 2, "the rest": 2}, "shares_within_0.3_eV_of_the_conduction_band_bottom_percent": {"Mn 3d": 50, "O 2p": 37, "Te 5p": 3, "Te 5s": 1, "the rest": 9}, "shares_of_the_highest_filled_state_percent": {"O 2p": 83, "Mn 3d": 13, "Cd 4d": 3, "the rest": 1}, "shares_of_the_lowest_empty_state_percent": {"Mn 3d": 50, "O 2p": 35, "Te 5p": 3, "Te 5s": 1, "the rest": 11}, "other_spins_edge_below_the_valence_band_top_eV": 0.24, "other_spins_edge_above_the_conduction_band_bottom_eV": 0.14, "top_and_bottom_have_opposite_spins": false}, "structure": {"cell": {"a": 5.054, "c": 9.701}, "sites": [["Cd", "2b", 0, 0, 0], ["Mn", "2c", "1/3", "2/3", 0.25], ["Te", "2d", "2/3", "1/3", 0.25], ["O", "12i", 0.0038, 0.3716, 0.1415]], "relaxed_in": "r²SCAN+U (U = 1.7 eV on Mn)", "starting_structure": "a calculated one from the Alexandria database"}, "ground_state": {"method": "r²SCAN+U", "program": "our DFT code", "energy_above_hull_meV_per_atom": 0, "magnetic_order": "ferromagnetic", "kind_of_order_is_decided_in_this_method": false}, "notes_on_the_results": {"notes": ["The remaining notes are on the crystal's structure and ground state.", "The magnetic order is undecided, since the lowest states are too close to rank with confidence.", "The gap depends on the order: in r²SCAN+U and on the same k-points, another state, with opposed spins and no net moment, has a gap that is 0.07 eV wider."]}, "run_times": {"this_property": ["Our DFT code, r²SCAN+U single point with density of states (18 atoms, 108 k-points, 1,014-point k-mesh for the density of states, spin-polarised): 54 s on 16 vCPUs (Intel Xeon)."]}}